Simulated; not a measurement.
{"formula": "Ba9Sr2Ca", "space_group": "P4/mmm", "property": "orbital make-up of the electronic states", "method": {"name": "r²SCAN, with Löwdin's projections of the states", "program": "our DFT code", "known_error": "In our tests on 61 crystals, our DFT code and VASP agreed within 0.05 eV on a centre and 1 point on a share nine times in ten, but another choice of orbitals often changes a share by 10 to 60% of itself, and typically moves a centre by 0.1 eV, or by 0.3 for an early metal's d and 0.7 for a metal's p."}, "notes": ["Our DFT code projects the states on free atoms' orbitals, made orthogonal by Löwdin's method, and our own script averages over energy, so counts and shares are approximate."], "caution": "Some of these results are doubtful; see the notes after them.", "structure": {"cell": {"a": 7.017, "c": 15.46}, "sites": [["Ba", "1a", 0, 0, 0], ["Ba", "2e", 0, 0.5, 0.5], ["Ba", "2g", 0, 0, 0.3317], ["Ba", "4i", 0, 0.5, 0.1619], ["Sr", "2h", 0.5, 0.5, 0.3309], ["Ca", "1c", 0.5, 0.5, 0]], "relaxed_in": "r²SCAN", "starting_structure": "a calculated one from the Alexandria database"}, "values": {"filled_shells": null, "shares_at_the_fermi_level_percent": null}, "ground_state": {"method": "r²SCAN", "program": "our DFT code", "energy_above_hull_meV_per_atom": 13, "magnetic_order": "ferromagnetic"}, "notes_on_the_results": {"notes": ["A run for this analysis departs from the ground state's: a moment differs by 0.65 μB. So one of the two isn't converged, or they are in different states. For that reason its figures, which follow, don't count as the crystal's values. Filled states per atom, of the shells that this analysis covers, with their centre, and in brackets their mean energies around the 10% and the 90% mark: Ba 5p, 6.0 electrons at −14.70 eV (−14.88 to −14.56). Energies are from the Fermi level, and states are counted down to −17 eV. A shell may have gaps between its marks, and a little weight in a distant band can pull either one far out.", "A run for this analysis departs from the ground state's: a moment differs by 0.65 μB. So one of the two isn't converged, or they are in different states. For that reason its figures, which follow, don't count as the crystal's values. States at the Fermi level, per eV and per atom of each element: Ba 5d 0.819, Sr 4d 0.608 and Ca 3d 0.423. So the states there are 72% Ba 5d, 12% Sr 4d, 4% Ca 3d and 12% in other orbitals. The d shells of Ba, Sr and Ca are wide enough to take in part of their neighbours' states, so their shares can be too high. All the states, of both spins, per eV and atom: 0.852 at the Fermi level. Below it they average 1.475 over 0.3 eV and 1.051 over 1.5 eV, and above it 1.258 and 2.092. Within 1.5 eV of the Fermi level, and averaged over about 0.1 eV, that density is highest (2.87) at +0.85 eV. It is lowest (0.53) at the lower end of that range.", "The remaining notes are on the crystal's structure and ground state.", "DFT often gives a metal weak moments that the real one lacks, so this one's may not be real."]}, "run_times": {"this_property": ["Our DFT code, r²SCAN single point with density of states, 8 runs (12 atoms, 500-point k-mesh for the density of states, spin-polarised): from 2.2 min (75 k-points) to 8.0 min (256 k-points) on 16 vCPUs (AMD EPYC), summing to 35 min.", "Of these, the runs added for the analysis of the shells (methods run: r²SCAN) used 5.2 vCPU-hours.", "Of these, the runs added for the analysis of the Fermi level (methods run: r²SCAN) used 4.1 vCPU-hours.", "A calculation may also rest on runs that weren't added for it."]}}